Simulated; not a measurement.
{"formula": "Ba3Th2PuN6", "space_group": "C2/m", "property": "electric field gradients and quadrupole couplings", "method": {"name": "r²SCAN", "program": "dft", "known_error": "In our tests on 74 crystals, none a known magnet or with a U, 83 quadrupole couplings lay typically 10% from the measured ones, but small ones can be far off, and in four salts with nearly degenerate d orbitals Fe's Mössbauer splittings were mostly 1.6 to 3 times too large."}, "notes": ["The gradients are for atoms at rest. Vzz is the tensor's principal value of largest size. A coupling is the size of eQVzz/h, for the isotope's tabulated quadrupole moment Q (Stone, IAEA, INDC(NDS)-0833, 2021). A site's number counts its element's sites in the structure's order.", "Spin–orbit coupling is left out, which can move the gradients at and beside Th and Pu. In our tests it moved some heavy elements' by next to nothing, and Bi's in Bi₂Se₃ by over half.", "We haven't compared a gradient at Th with measurement, so the known error doesn't cover it.", "The gradients are those of the magnetic state, whose order, uneven filling of the orbitals or slight distortion can give a site a gradient or an asymmetry that the structure's symmetry forbids. Where it makes a site's atoms differ, the largest is given. An NQR line leaves out the hyperfine field of that order, which would split it.", "The remaining notes are on the crystal's structure and ground state.", "A partly filled 5f shell has several states in r²SCAN, and a calculation can end in one that is up to 0.1 eV per atom above the lowest, with another gap and another ranking of the magnetic orders. In our tests, r²SCAN's volumes for metals with moments on plutonium ran from 6% too small to 10% too large.", "The ground state's moments on plutonium are the spins alone, without the orbital moments that spin–orbit coupling brings. The real moments on plutonium, and their order, may be quite different, and in many such metals they vanish.", "DFT can miss strong correlation in the 5f bands of plutonium, so the real states at the Fermi level may be quite different.", "r²SCAN can give a metal moments that are too large, or that the real one lacks, and can choose the wrong order."], "caution": "Some of these results are doubtful; see the notes after them.", "values": {"sites": {"Ba1": {"Vzz_1e21_V_per_m2": -21.8, "asymmetry": 0.02, "isotope": "137Ba", "quadrupole_coupling_size_MHz": 125, "highest_NQR_line_MHz": 62.3}, "Ba2": {"Vzz_1e21_V_per_m2": -21.4, "asymmetry": 0.04, "isotope": "137Ba", "quadrupole_coupling_size_MHz": 122, "highest_NQR_line_MHz": 60.9}, "Th": {"Vzz_1e21_V_per_m2": 45.9, "asymmetry": 0.02, "isotope": "229Th", "quadrupole_coupling_size_MHz": 3450, "highest_NQR_line_MHz": 1035}, "Pu": {"Vzz_1e21_V_per_m2": null}, "N1": {"Vzz_1e21_V_per_m2": 1.04, "asymmetry": 0.74, "Vzz_axis": "at 29° to its shortest bond (to Pu)", "isotope": "14N", "quadrupole_coupling_size_MHz": 0.514, "highest_NQR_line_MHz": 0.481}, "N2": {"Vzz_1e21_V_per_m2": 1.21, "asymmetry": 0.73, "Vzz_axis": "at 35° to its shortest bond (to Pu)", "isotope": "14N", "quadrupole_coupling_size_MHz": 0.598, "highest_NQR_line_MHz": 0.558}}}, "structure": {"cell": {"a": 6.462, "b": 11.187, "c": 6.752, "beta": 108.54}, "sites": [["Ba", "2a", 0, 0, 0], ["Ba", "4g", 0, 0.337, 0], ["Th", "4h", 0, 0.1669, 0.5], ["Pu", "2d", 0, 0.5, 0.5], ["N", "4i", 0.2389, 0, 0.6925], ["N", "8j", 0.225, 0.3385, 0.691]], "relaxed_in": "r²SCAN", "starting_structure": "a calculated one from the Alexandria database"}, "ground_state": {"method": "r²SCAN", "program": "dft", "energy_above_hull_meV_per_atom": 47, "magnetic_order": "ferromagnetic", "kind_of_order_is_decided_in_this_method": false}, "notes_on_the_results": {"notes": ["In 10²¹ V/m², Vzz comes out as +31.5 (asymmetry 0.10) at Pu. That isn't given as a value, since the f shell may be partly filled, and this calculation can't be relied on for which of its orbitals are filled.", "By Löwdin's projections, N1's p orbital along the axis of Vzz holds 1.35 electrons, and the two across it 1.38 each on average; N2's p orbital along the axis of Vzz holds 1.35 electrons, and the two across it 1.38 each on average. These counts move charge from anions to cations, so they compare only between sites with like neighbours, and to about 0.03 electron. In our tests an imbalance of under 0.2 electron followed the gradient poorly.", "At Ba1, Ba2 and Th, a coarser mesh of k-points may change the gradient by up to a quarter, or by 0.04 × 10²¹ V/m² where it is small.", "The remaining notes are on the crystal's structure and ground state.", "The magnetic order is undecided, since the lowest states are too close to rank with confidence.", "The gap depends on the order: in r²SCAN and on the same k-points, another state, with opposed spins and no net moment, has a gap of 0.26 eV.", "The ground state's bands, in r²SCAN, touch or overlap only slightly, and that functional can close a real gap.", "Spin–orbit coupling takes the ground state's density of states at the Fermi level from 0.01 to 0.04 per eV per atom."]}, "run_times": {"this_property": ["r²SCAN single point with electric field gradients, 2 runs (12 atoms, spin-polarised): 45 s (448 k-points) and 2.8 min (900 k-points) on 16 vCPUs.", "r²SCAN single point (12 atoms, 8×8×8 k-mesh, spin-polarised): 1.7 min on 16 vCPUs (Intel Xeon).", "Together these used 84 vCPU-minutes."]}}